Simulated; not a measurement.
{"subject": "Diffusion of one Cu adatom on Ir(111) with a quarter monolayer of S", "series": ["Adatoms on Ir(111) with a quarter monolayer of S, in which the adatom changes", "Cu adatoms on Ir(111), with a quarter monolayer of an adsorbate, in which the adsorbate changes"], "substrate": "The cell has Ir₆₄S₄ and one adatom, in 10.84 × 10.84 Å at 60°, and is 23.7 Å high. It was cut from the fcc crystal (a = 3.834 Å in r²SCAN+rVV10), with close-packed rows along x, and its lowest 32 atoms are held. The added element's arrangement is a chosen model, p(2×2) and begun in the fcc hollows, and wasn't compared with others, such as mixed, clustered or misfitted ones. The clean slab was relaxed in each semilocal method, also from one random shake, which found nothing lower by over 0.02 eV. No other reconstruction was tried, whatever the real face does.", "method": {"r²SCAN+rVV10": "Plane-wave PAW in the DFT code, with a cutoff of 570 eV (the middle of a smooth one), 3 × 3 k-points centred on Γ, Gaussian smearing of 0.15 eV extrapolated to zero, and a dipole correction. Sites and saddles were run without spin, unless a test of each found a lower magnetic state. Each site and saddle is converged to 0.03 eV/Å on DFT's own forces, and each saddle's DFT curvature along its path is negative or nearly zero, unless a doubt says otherwise. Forces had an SCF tolerance of 1e-6 eV an atom, which is looser than the default. Each energy had the default, and the program's search for lower electronic states.", "PBEsol": "Converged in the same way at its own lattice constant (-0.1%), with a cutoff of 420 eV. Its points began at r²SCAN+rVV10's, and it had no search of its own for other sites or paths.", "RPBE": "Converged in the same way at its own lattice constant (+1.4%), with a cutoff of 420 eV. Its points began at r²SCAN+rVV10's, and it had no search of its own for other sites or paths.", "search": "The learned potential PET-MAD-S v1.6.0 and then PET-OMat-S v1.0.0, corrected to this case's 16 r²SCAN+rVV10 points, proposed the structures. From 10 unlike places it found 2 sites and traced 3 paths between sites. Exchange with the surface's atoms isn't covered. Every energy here is DFT's, but which sites a saddle joins, and the stability of each point in other directions, rest on that corrected potential.", "left_out": "The energies have no zero-point or thermal part, and no spin–orbit coupling. The cell is neutral, and the surface has no defects but those named."}, "known_errors": ["No measurement on a strained, capped, alloyed or partly covered metal was compared. Against 87 measured barriers on flat faces, mostly of metals, r²SCAN+rVV10's median error is 26% (0.08 eV), more often too high than too low, which misses our mark of 20%. Between cases that share an adatom or a substrate and differ by over 0.1 eV, it has the right order in 169 of 186 pairs, with a mean error of 47% of the mean difference. The measurements have errors too, and those of different laboratories sometimes differ severalfold. On the 67 that all three have, the median errors are 25% in r²SCAN+rVV10, 26% in PBEsol and 19% in RPBE.", "Against 26 measured adsorption energies of metal atoms, nearly all on metals, r²SCAN+rVV10's median error is 26% (0.53 eV; always guessing the measured median gives 15%), and it binds too strongly in 21. That misses our mark of 10%.", "A harder search from other starts, begun on another potential, was made for 24 random cases of this sort. It changed none of 31 barriers by over 0.03 eV, and 2 more had a value in only one of the searches. Rearranged structures are only met by chance, and it met one over 0.1 eV below the usual search's lowest in 1 of those cases. In one its lowest site was 1.6 eV (20%) higher.", "In 15 random cases on flat metals, two more layers with a finer k-mesh and more vacuum changed barriers by a mean of 0.01 eV (2% of their mean size) and at most 0.03 eV, and adsorption energies by a mean of 0.04 eV (1% or less of their mean size) and at most 0.14 eV. In 1 case the larger cell gave no barrier. In one more the two cells' lowest sites were unlike structures, 2.8 eV apart.", "In 11 random cases on flat metals, a wider cell changed barriers by a mean of 0.01 eV (3% of their mean size) and at most 0.07 eV, and adsorption energies by a mean of 0.04 eV (1% of their mean size) and at most 0.11 eV. In one more the two cells' lowest sites were unlike structures, 1.1 eV apart."], "meanings": "An adsorption energy is from the clean slab and the free atom, and is negative where the atom binds. A barrier for hopping is the highest saddle on the lowest route that was found from the adatom's lowest site to a copy of it, less that site's energy. A structure counts as rearranged, and not as a site, if an atom of the slab has left its place, or if the adatom lies over 2 Å below where it would touch the slab from above (by covalent radii). The capping S isn't counted in that height, so a site may lie between the caps or under them. At a site the S may have moved to the next hollow, but not off the slab.", "energies_eV": {"barrier for hopping, in the easiest direction": {"r²SCAN+rVV10": 0.304, "PBEsol": 0.287, "RPBE": 0.268}, "adsorption energy": {"r²SCAN+rVV10": -3.32, "PBEsol": -3.232, "RPBE": -2.33}}, "agreement_between_methods": ["The barrier for hopping spans 0.036 eV among these 3 methods, or 13% of their mean size.", "The adsorption energy spans 0.990 eV among these 3 methods, or 33% of their mean size.", "They agree on the sign of each energy that more than one of them gives."], "rates_per_second": {"about": "At 25, 100, 250 and 400 °C, for crossing one copy of that saddle from the site that its barrier counts from, by transition-state theory with no tunnelling or recrossing. Every method takes r²SCAN+rVV10's prefactors, which treat the adatom alone, on a held slab, as a quantum harmonic oscillator. The prefactors haven't been checked against measurements, and an error of 0.1 eV in a barrier changes a rate 49-fold at 25 °C and 5.6-fold at 400 °C.", "hopping, in the easiest direction": {"prefactor": "1.5e12, 1.5e12, 1.5e12, 1.5e12 (from vibrations of 2.7, 2.8 and 6.1 THz at the site, and 5.1 and 5.9 THz across the saddle)", "r²SCAN+rVV10": "1.1e7, 1.2e8, 1.8e9, 8.1e9", "PBEsol": "2.1e7, 2.0e8, 2.6e9, 1.1e10", "RPBE": "4.5e7, 3.6e8, 4.0e9, 1.5e10", "fastest_over_slowest": "4.1, 3.1, 2.2, 1.9"}}, "routes_in_r²SCAN+rVV10": {"barrier for hopping, in the easiest direction": "Routes of this height span the whole plane. On the corrected potential one of them has 3 moves, of 1.5, 1.5 and 2.8 Å, and advances by (5.4, 0.0) Å."}, "sites_and_saddles_in_r²SCAN+rVV10": {"lowest site": {"place": "an fcc hollow (above no atom of the second layer)", "nearest_neighbours_A": "1 Ir at 2.51, 1 Ir at 2.52, 1 Ir at 2.53", "height_over_the_clean_slab's_outermost_atom_A": 0.29, "most_displaced_atom_of_the_slab": "S, by 0.05 Å", "adatom's_Bader_charge_e": 0.42, "adatom's_Hirshfeld_moment_muB": 0.0, "change_in_the_work_function_eV": -0.44, "atoms_around_the_adatom_A": "Cu 0.00 0.00 0.00; Ir 1.33 -0.84 -1.95; Ir -1.39 -0.84 -1.93; Ir -0.03 1.57 -1.98; S 2.69 0.01 -0.25; S -2.77 0.01 -0.25; Ir 2.68 1.58 -1.94; Ir -0.03 -3.14 -1.94; Ir -2.75 1.58 -1.94"}, "saddle of the hop": {"energy_over_the_lowest_site_eV": 0.304, "place": "0.4 Å from an hcp hollow (above an atom of the second layer)", "nearest_neighbours_A": "1 S at 2.20, 1 Ir at 2.39, 1 Ir at 2.71, 1 Ir at 2.72", "height_over_the_clean_slab's_outermost_atom_A": 0.36, "most_displaced_atom_of_the_slab": "S, by 0.19 Å", "adatom's_Bader_charge_e": 0.43, "adatom's_Hirshfeld_moment_muB": 0.0, "change_in_the_work_function_eV": -0.4, "adatom's_rough_share_of_the_motion_along_the_path": 0.94, "atoms_around_the_adatom_A": "Cu 0.00 0.00 0.00; S 1.89 -1.08 -0.27; Ir -1.00 0.59 -2.09; Ir 0.38 -1.81 -1.98; Ir 1.77 0.59 -1.98; Ir -2.30 -1.80 -2.01; Ir 0.42 2.91 -2.01; S -3.69 -1.00 -0.35; S -0.98 3.71 -0.35; Ir 3.15 -1.81 -2.05"}, "other site 1": {"energy_over_the_lowest_site_eV": 0.036, "place": "an hcp hollow (above an atom of the second layer)", "nearest_neighbours_A": "3 Ir at 2.50", "height_over_the_clean_slab's_outermost_atom_A": 0.3, "most_displaced_atom_of_the_slab": "S, by 0.07 Å", "adatom's_Bader_charge_e": 0.39, "adatom's_Hirshfeld_moment_muB": 0.0, "change_in_the_work_function_eV": -0.52, "atoms_around_the_adatom_A": "Cu 0.00 0.00 0.00; Ir -1.36 0.79 -1.94; Ir 0.00 -1.57 -1.94; Ir 1.36 0.79 -1.94; S -2.77 1.60 -0.28; S 0.00 -3.20 -0.28; S 2.77 1.60 -0.29; Ir -2.72 -1.57 -2.01; Ir 0.00 3.14 -2.01; Ir 2.72 -1.57 -2.01; Ir 0.00 0.00 -4.16"}}, "clean_surface": {"work_function_eV": {"r²SCAN+rVV10": 5.2, "PBEsol": 5.09, "RPBE": 4.99}}, "free_atom": {"moment_muB": {"r²SCAN+rVV10": 1.0, "PBEsol": 1.0, "RPBE": 1.0}}, "run_times": ["r²SCAN+rVV10 relaxation of a bulk metal in the DFT code (1 atoms): 12 s on 8 vCPUs (AMD EPYC).", "r²SCAN+rVV10 relaxation of a clean slab (68 atoms): 721 s on 16 vCPUs (AMD EPYC).", "search for sites and paths on the learned potential PET-MAD-S v1.6.0 (69 atoms): 120 s on 8 vCPUs (Intel Xeon).", "r²SCAN+rVV10 single points that steer the search in the DFT code, 2 runs (69 atoms): 238 to 390 s each on 16 vCPUs (AMD EPYC, Intel Xeon).", "search for sites and paths on the learned potential PET-OMat-S v1.0.0, corrected to the DFT points so far, 2 runs (69 atoms): 133 s each on 8 vCPUs (AMD EPYC, Intel Xeon).", "r²SCAN+rVV10 points that settle a minimum, and its search for lower states, in the DFT code, 2 runs (69 atoms): 1,350 to 1,832 s each on 16 vCPUs (Intel Xeon, Intel Xeon 6975P-C).", "r²SCAN+rVV10 points that settle a saddle, and its search for lower states, in the DFT code, 2 runs (69 atoms): 1,219 to 3,606 s each on 16 vCPUs (AMD EPYC, Intel Xeon).", "r²SCAN+rVV10 single point of a clean slab, with the search for lower states, in the DFT code (68 atoms): 1,242 s on 16 vCPUs (Intel Xeon).", "r²SCAN+rVV10 states of a free atom in the DFT code (1 atoms): 40 s on 8 vCPUs (AMD EPYC).", "r²SCAN+rVV10 single points for the adatom's vibrations in the DFT code, 2 runs (69 atoms): 544 to 706 s each on 16 vCPUs (Intel Xeon, Intel Xeon 6975P-C).", "PBEsol relaxation of a bulk metal in the DFT code (1 atoms): 8 s on 8 vCPUs (AMD EPYC).", "PBEsol relaxation of a clean slab, 2 runs (68 atoms): 19 to 321 s each on 16 vCPUs (AMD EPYC, Intel Xeon).", "PBEsol single point of a clean slab, with the search for lower states, in the DFT code (68 atoms): 441 s on 16 vCPUs (Intel Xeon 6975P-C).", "PBEsol states of a free atom in the DFT code (1 atoms): 11 s on 8 vCPUs (AMD EPYC).", "PBEsol points that settle a minimum, and its search for lower states, in the DFT code, 2 runs (69 atoms): 313 to 351 s each on 16 vCPUs (Intel Xeon).", "PBEsol points that settle a saddle, and its search for lower states, in the DFT code, 2 runs (69 atoms): 405 to 588 s each on 16 vCPUs (AMD EPYC, AMD EPYC 9755).", "RPBE relaxation of a bulk metal in the DFT code (1 atoms): 9 s on 8 vCPUs (AMD EPYC).", "RPBE relaxation of a clean slab, 2 runs (68 atoms): 25 to 428 s each on 16 vCPUs (AMD EPYC, Intel Xeon 6975P-C).", "RPBE single point of a clean slab, with the search for lower states, in the DFT code (68 atoms): 285 s on 16 vCPUs (Intel Xeon).", "RPBE states of a free atom in the DFT code (1 atoms): 11 s on 8 vCPUs (AMD EPYC).", "RPBE points that settle a minimum, and its search for lower states, in the DFT code, 2 runs (69 atoms): 312 to 377 s each on 16 vCPUs (AMD EPYC).", "RPBE points that settle a saddle, and its search for lower states, in the DFT code, 2 runs (69 atoms): 329 to 606 s each on 16 vCPUs (AMD EPYC 9755, Intel Xeon)."]}